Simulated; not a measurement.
{"formula": "AgP3Se6", "space_group": "C2", "property": "one free layer's structure and bands, and the energy to peel it off the crystal", "method": {"name": "r²SCAN+rVV10, with HSE06 for the gap that is marked so", "program": "dft", "known_error": "In our tests its exfoliation energies lay within the wide scatter of measurements for three crystals and 35% under the one measurement for a fourth, the gaps of 11 monolayers were on average a fifth narrower than tunnelling spectra give on a substrate (which itself narrows them), and the ionisation energies of three dichalcogenides were within 0.15 eV of the usual values on a substrate, so that with the narrow gaps their affinities came out 0.4 to 0.6 eV too large, while wide-gap BN's ionisation energy was 1.5 eV too small. Those tests were all without HSE06."}, "notes": ["Here k is in the reciprocal vectors of the layer's cell.", "The layer's values leave out spin–orbit coupling.", "The shortest contact between the crystal's layers is Se–Se.", "The layer was relaxed with about 14 Å of vacuum between its images, keeping its symmetry, and wasn't tested for distortions or unstable vibrations. Its cell is converged to about 0.3% by its stress, with any steps made between relaxations in fixed cells.", "The space group and the ground state are the bulk crystal's, as are the sizes of the errors in the later notes, though their warnings about the method hold for the layer too.", "The remaining notes are on the crystal's structure and ground state.", "r²SCAN+rVV10 puts Cu's and Ag's filled d levels too high, so such a compound's gap is typically 0.6 to 1.1 eV too narrow, and can close."], "caution": "Some of these results are doubtful; see the notes after them.", "structure": {"free_layer": {"layer_group_in_its_standard_setting": "c211", "cell": {"a": 6.268, "b": 6.484, "gamma": 118.91}, "columns": ["element", "x", "y", "height_Å"], "atoms": [["Ag", 0.9877, 0.9753, 0.0], ["P", 0.6697, 0.3393, -1.11], ["P", 0.3249, 0.6498, 0.0], ["P", 0.6696, 0.3393, 1.11], ["Se", 0.3729, 0.0167, -1.852], ["Se", 0.6438, 0.655, -1.703], ["Se", 0.0324, 0.3711, -1.618], ["Se", 0.3387, 0.3711, 1.618], ["Se", 0.0112, 0.655, 1.703], ["Se", 0.6438, 0.0167, 1.852]], "relaxed_in": "r²SCAN+rVV10"}, "bulk_crystal": {"cell": {"a": 6.254, "b": 11.385, "c": 6.98, "beta": 105.9}, "sites": [["Ag", "2a", 0, 0, 0], ["P", "2a", 0, 0.3367, 0], ["P", "4c", 0.0501, 0.6828, 0.1655], ["Se", "4c", 0.2197, 0.5225, 0.2793], ["Se", "4c", 0.2402, 0.341, 0.747], ["Se", "4c", 0.224, 0.1976, 0.2397]], "relaxed_in": "r²SCAN+rVV10", "starting_structure": "a calculated one, made by putting other elements into a structure from the Materials Project or the Crystallography Open Database and relaxing it with the learned potential PET-OMat"}}, "values": {"exfoliation_energy_meV_per_Å2": 17.5, "exfoliation_energy_meV_per_atom": 62, "layer_band_gap_eV": 1.54, "layer_gap_is_direct": false, "layer_least_direct_gap_eV": 1.67, "layer_valence_top_at": "a point near k = (0.33, −0.16)", "layer_conduction_bottom_at": "a point near k = (0.33, 0.33)", "layer_band_gap_hse06_eV": 2.05, "layer_ionisation_energy_eV": 5.56, "layer_electron_affinity_eV": 4.02, "layer_magnetic_order": "none", "layer_thickness_between_outermost_nuclei_Å": 3.7, "layer_strain_when_freed_percent": {"least": -0.3, "greatest": 0.2}, "layer_spacing_in_the_crystal_Å": 6.71, "shortest_contact_between_layers_Å": 3.83}, "ground_state": {"method": "r²SCAN+rVV10", "program": "dft", "energy_above_hull_meV_per_atom": 13, "magnetic_order": "none"}, "notes_on_the_results": {"notes": ["Where the edges lie is less sure than the gap, since other valleys may come close.", "In HSE06, by the DFT code, at the same positions and without spin–orbit coupling, the layer's gap is 2.05 eV, indirect by 0.16 eV. The crystal's gap in HSE06 is 1.43 eV.", "The remaining notes are on the crystal's structure and ground state.", "The crystal's relaxation moved far from the starting structure."]}, "run_times": {"this_property": ["r²SCAN+rVV10 single point, 9 runs (10 atoms): from 15 s (4×4×4 k-mesh) to 20 s (16 k-points, cell with vacuum) on 4 vCPUs (AMD EPYC), summing to 2.7 min.", "r²SCAN+rVV10 relaxation in a fixed cell, 4 runs (10 atoms, 16 k-points, cell with vacuum): from 11 s (6 steps) to 17 s (8 steps) on 16 vCPUs (AMD EPYC), summing to 53 s.", "r²SCAN+rVV10 single point with band energies, 2 runs (10 atoms, 16 k-points, cell with vacuum): 14 s (bands at 30 k-points) and 23 s (bands at 70 k-points) on 16 vCPUs (AMD EPYC).", "HSE06 single point with band energies (10 atoms, 20 k-points, bands at 5 k-points, cell with vacuum): 42 s on 32 vCPUs (AMD EPYC).", "HSE06 single point with band energies (10 atoms, 80 k-points, bands at 3 k-points): 47 s on 16 vCPUs (AMD EPYC).", "Together these used 70 vCPU-minutes."]}}